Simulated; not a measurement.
{"material": "amorphous SiO₂/largely crystalline HfO₂ with an oxide layer of 50% Ba and 50% Mg", "family": "dipole layers between amorphous silica and largely crystalline hafnia", "design": {"dopant": "Ba", "codopant": "Mg", "share": 50}, "added_cations_1e14_per_cm2": {"Ba": 3.63, "Mg": 3.63}, "method": "Learned potentials made this structure. NEP89 quenched the two films, and PET-MAD relaxed them, and then, with every mass set to 25 u, melted the middle of the stack at 5000 K, held it at 3200 K for 4.5 ps, cooled it to 1400 K in 9 ps and then to 100 K, and relaxed it. r²SCAN at 500 eV (PAW, Γ point, dipole correction) then relaxed it for up to 12 steps, towards 0.12 eV/Å. Atoms tagged 0 stayed where the potentials put them, and those tagged 2 moved as one body. The undoped stacks' and crystalline oxides' values were calculated beforehand in the DFT code, with the same PAW files. A threshold shift is the vacuum step of a blank, which is the same stack with a layer of HfO₂, less this stack's.", "check_against_measurements": "This method missed its check: for six elements, differences between mean shifts were 0.32 V off, where 0.25 was allowed and predicting no change gives 0.44. That supports a large change's direction, and not its size. The other quantities are unchecked. No measured shift was compared for Ba.", "limits": "There is no silicon channel, gate metal or fixed charge, and the layer was put at the interface by hand. The potentials have no explicit long-range electrostatics. PET-MAD's energies favour large dipoles more than r²SCAN's do, so it probably exaggerates differences between layers. The slab's free faces can set its gap. The melt's height is fixed by an assumed volume for each oxide, which the added thickness mostly repeats.", "note": "This is one small glass. Its step scatters from glass to glass by 0.6 to 1.2 V, depending on the layer, so only the mean of many is a prediction. A state's shares are as the DFT code divides it among the atoms, and another division would give other shares.", "zero_of_the_shifts": "The blank only adds HfO₂ to HfO₂, which should shift nothing, yet its vacuum step lies 0.26 ± 0.05 V from that of the stack with no layer, for an unknown cause. So the zero of these shifts is unsure by about that much, and those from the blank were mostly more negative than the measured ones.", "threshold_shift_of_all_cells_V": {"mean": -0.983, "standard_error": 0.074, "cells": 128, "mean_from_the_stack_with_no_layer": -0.718}, "r2SCAN": {"vacuum_step_hafnia_less_silica_eV": -1.153, "slab_gap_eV": 4.203, "highest_filled_state_shares": {"O": 0.93, "Si": 0.04, "Hf": 0.0, "Ba": 0.02, "Mg": 0.0}, "lowest_empty_state_shares": {"O": 0.53, "Si": 0.08, "Hf": 0.26, "Ba": 0.06, "Mg": 0.06}, "threshold_shift_V": -0.454, "largest_force_left_eV_per_angstrom": 0.343, "dopants": {"Ba": {"effective_coordination_number": 5.19, "oxygen_bond_angstrom": 2.677, "share_of_its_oxygens_on_Si": 0.5, "share_of_its_oxygens_on_Hf": 0.5}, "Mg": {"effective_coordination_number": 4.17, "oxygen_bond_angstrom": 2.033, "share_of_its_oxygens_on_Si": 0.54, "share_of_its_oxygens_on_Hf": 0.54}}, "Si_O_Si_bridges": 41, "oxygens_on_one_Si": 14, "O_O_bonds": 0}, "structure_from_the_learned_potentials": {"cell_angstrom": [10.5, 10.5, 29.0], "elements": "O O O Si O Si O Si O O O Si Si O Si O Si O O Si O O O Si Si O O O Si Si O Si O Si O Si O Si O Si O O Si O Si O O O O Si O O O O O O O O O O Si O Si O Si O O O O O Si O Hf Hf O Hf O O O O O O Hf O Hf Hf O Hf O Hf O O O O O Hf Hf Hf O O Hf O Hf O O O O Hf Hf O O O Hf O O O Hf O O Hf O O O Hf O O O O O O Hf O Hf O O O Hf O O Hf O O Hf O O Ba O O Mg Mg O Ba O O O Ba Ba Mg O Mg", "tags": "1110100110100011111010010000001110010101011001001011010100111100100011102221121221221211112211121112121211212121221211222122212121112122121212211111111111111111", "positions_angstrom": [[2.409, 6.581, 10.19], [3.347, 1.05, 11.741], [4.765, 0.129, 9.928], [3.048, 6.274, 8.57], [5.484, 5.554, 9.676], [3.704, 4.766, 6.105], [3.866, 1.414, 7.615], [4.387, 10.256, 11.464], [3.368, 4.647, 15.775], [5.513, 8.206, 5.49], [6.599, 5.039, 12.077], [8.765, 9.824, 6.423], [5.03, 0.634, 8.432], [2.208, 0.648, 5.666], [2.443, 8.122, 10.824], [9.113, 7.8, 11.942], [5.657, 7.134, 9.153], [9.917, 10.446, 11.931], [8.583, 1.385, 9.902], [8.962, 6.721, 6.614], [8.047, 10.456, 14.546], [8.94, 5.704, 7.894], [10.147, 10.12, 5.578], [0.008, 2.401, 15.47], [7.987, 1.631, 8.409], [7.657, 6.452, 5.643], [0.04, 3.918, 9.051], [5.44, 9.821, 7.541], [5.764, 9.775, 5.934], [8.961, 4.293, 8.69], [3.766, 8.692, 11.61], [10.132, 8.874, 11.418], [2.328, 3.187, 10.499], [3.611, 1.467, 6.015], [2.461, 5.691, 5.502], [6.214, 4.482, 10.628], [8.666, 0.412, 7.613], [9.225, 1.322, 11.371], [1.766, 6.825, 7.749], [0.939, 10.113, 9.213], [6.324, 6.992, 7.688], [7.84, 4.293, 9.95], [3.631, 2.738, 11.481], [6.371, 1.542, 8.482], [6.106, 6.777, 6.082], [2.586, 7.377, 15.609], [8.414, 3.063, 7.76], [5.112, 5.533, 5.679], [2.23, 9.425, 9.875], [1.471, 6.856, 6.14], [1.148, 8.237, 11.918], [10.22, 9.214, 9.816], [4.819, 0.511, 5.338], [6.868, 5.01, 16.832], [8.879, 8.308, 7.019], [5.069, 3.235, 10.774], [3.632, 4.993, 7.725], [3.628, 3.132, 5.692], [1.53, 2.291, 14.996], [0.885, 1.24, 9.392], [3.082, 6.061, 16.466], [6.363, 8.014, 10.23], [1.202, 9.896, 6.085], [1.726, 8.403, 5.605], [8.024, 1.507, 14.006], [1.096, 9.805, 7.689], [4.09, 7.516, 8.768], [7.354, 10.024, 5.606], [8.024, 1.667, 12.374], [10.355, 2.557, 11.35], [0.83, 2.745, 10.021], [10.402, 6.494, 5.872], [4.052, 9.492, 23.228], [9.309, 9.487, 23.24], [5.199, 0.739, 23.662], [3.071, 9.583, 19.491], [1.582, 4.284, 19.953], [0.273, 2.487, 21.843], [10.133, 1.044, 16.339], [5.525, 5.991, 21.843], [5.195, 4.242, 23.657], [4.003, 7.803, 19.707], [4.048, 5.988, 23.227], [8.055, 2.487, 21.657], [3.287, 9.59, 15.957], [1.39, 0.739, 22.125], [6.944, 4.188, 19.932], [8.914, 9.607, 16.246], [9.364, 2.399, 14.309], [5.908, 5.251, 18.556], [0.276, 9.489, 21.845], [8.05, 5.99, 21.656], [1.519, 0.633, 19.986], [5.144, 8.858, 15.421], [4.149, 4.597, 19.447], [1.385, 7.738, 22.121], [0.468, 4.206, 18.186], [3.211, 2.686, 19.447], [10.13, 8.375, 15.401], [2.759, 0.744, 23.6], [0.515, 0.746, 18.232], [10.452, 7.733, 23.655], [2.833, 6.264, 19.578], [5.195, 7.739, 23.658], [3.541, 3.153, 13.011], [9.925, 2.522, 18.912], [8.013, 0.739, 23.618], [5.95, 8.244, 17.246], [4.05, 2.488, 23.23], [4.122, 0.83, 19.741], [2.798, 5.985, 21.638], [1.982, 5.744, 17.71], [1.386, 4.237, 22.122], [2.804, 9.5, 21.64], [7.138, 2.256, 17.813], [5.53, 9.492, 21.848], [8.0, 2.516, 19.501], [6.592, 7.055, 18.884], [2.755, 4.24, 23.596], [9.307, 2.484, 23.24], [0.27, 5.986, 21.84], [2.215, 9.867, 14.342], [8.01, 7.74, 23.613], [6.64, 4.24, 22.139], [10.452, 4.236, 23.657], [4.53, 9.611, 17.891], [2.802, 2.487, 21.639], [6.849, 0.905, 19.982], [2.756, 7.741, 23.59], [10.268, 3.815, 16.283], [5.721, 0.907, 18.274], [8.301, 5.573, 14.422], [9.304, 5.985, 23.239], [6.958, 10.011, 17.275], [8.009, 4.238, 23.613], [8.059, 9.497, 21.657], [8.544, 5.855, 16.287], [10.456, 0.736, 23.66], [1.444, 7.738, 19.99], [6.644, 0.74, 22.142], [2.049, 9.974, 17.643], [5.529, 2.489, 21.849], [6.64, 7.74, 22.14], [9.572, 5.603, 18.115], [3.998, 0.947, 15.448], [5.616, 4.265, 14.383], [5.471, 10.294, 12.635], [4.462, 2.49, 17.851], [1.198, 8.246, 14.333], [2.718, 1.285, 13.795], [1.848, 2.541, 17.888], [9.264, 5.096, 12.262], [9.672, 9.806, 18.17], [4.471, 6.53, 17.29], [6.617, 2.019, 14.544], [9.272, 7.719, 19.621], [6.665, 7.92, 12.648], [3.12, 2.689, 16.276], [7.829, 7.736, 16.493], [5.709, 0.239, 14.572]]}, "structure_after_r2SCAN": {"cell_angstrom": [10.5, 10.5, 29.0], "elements": "O O O Si O Si O Si O O O Si Si O Si O Si O O Si O O O Si Si O O O Si Si O Si O Si O Si O Si O Si O O Si O Si O O O O Si O O O O O O O O O O Si O Si O Si O O O O O Si O Hf Hf O Hf O O O O O O Hf O Hf Hf O Hf O Hf O O O O O Hf Hf Hf O O Hf O Hf O O O O Hf Hf O O O Hf O O O Hf O O Hf O O O Hf O O O O O O Hf O Hf O O O Hf O O Hf O O Hf O O Ba O O Mg Mg O Ba O O O Ba Ba Mg O Mg", "tags": "1110100110100011111010010000001110010101011001001011010100111100100011102221121221221211112211121112121211212121221211222122212121112122121212211111111111111111", "positions_angstrom": [[2.406, 6.671, 10.221], [3.301, 1.265, 11.707], [4.698, 0.184, 9.918], [3.048, 6.274, 8.57], [5.513, 5.595, 9.688], [3.704, 4.766, 6.105], [3.866, 1.414, 7.615], [4.296, 10.434, 11.462], [3.207, 5.446, 15.55], [5.513, 8.206, 5.49], [6.627, 5.114, 12.084], [8.765, 9.824, 6.423], [5.03, 0.634, 8.432], [2.208, 0.648, 5.666], [2.426, 8.217, 10.855], [9.088, 7.953, 11.915], [5.661, 7.16, 9.15], [9.829, 10.566, 11.963], [8.648, 1.44, 9.871], [8.962, 6.721, 6.614], [8.152, 11.039, 14.425], [8.94, 5.704, 7.894], [10.147, 10.12, 5.578], [-0.234, 3.163, 15.301], [7.987, 1.631, 8.409], [7.657, 6.452, 5.643], [0.04, 3.918, 9.051], [5.44, 9.821, 7.541], [5.764, 9.775, 5.934], [8.961, 4.293, 8.69], [3.709, 8.863, 11.677], [10.104, 9.026, 11.393], [2.387, 3.321, 10.343], [3.611, 1.467, 6.015], [2.461, 5.691, 5.502], [6.262, 4.538, 10.641], [8.666, 0.412, 7.613], [9.25, 1.466, 11.349], [1.766, 6.825, 7.749], [0.966, 10.19, 9.193], [6.324, 6.992, 7.688], [7.862, 4.326, 9.954], [3.649, 2.93, 11.395], [6.371, 1.542, 8.482], [6.106, 6.777, 6.082], [2.329, 8.13, 15.49], [8.414, 3.063, 7.76], [5.112, 5.533, 5.679], [2.242, 9.484, 9.857], [1.471, 6.856, 6.14], [1.106, 8.411, 11.911], [10.209, 9.365, 9.807], [4.819, 0.511, 5.338], [6.741, 6.036, 16.652], [8.879, 8.308, 7.019], [5.127, 3.291, 10.738], [3.632, 4.993, 7.725], [3.628, 3.132, 5.692], [1.248, 3.049, 14.713], [0.961, 1.311, 9.333], [2.877, 6.819, 16.296], [6.35, 8.074, 10.207], [1.202, 9.896, 6.085], [1.726, 8.403, 5.605], [7.894, 2.033, 13.85], [1.096, 9.805, 7.689], [4.09, 7.516, 8.768], [7.354, 10.024, 5.606], [8.036, 2.024, 12.237], [10.481, 2.589, 11.342], [0.891, 2.805, 9.972], [10.402, 6.494, 5.872], [3.85, 10.44, 23.014], [9.106, 10.435, 23.026], [4.996, 1.687, 23.448], [2.859, 10.504, 19.312], [1.363, 5.189, 19.74], [0.07, 3.435, 21.629], [9.924, 1.828, 16.202], [5.322, 6.939, 21.629], [4.992, 5.19, 23.443], [3.822, 8.736, 19.461], [3.846, 6.936, 23.013], [7.852, 3.435, 21.443], [2.936, 10.335, 15.832], [1.188, 1.687, 21.911], [6.772, 5.133, 19.746], [8.627, 10.322, 16.233], [9.058, 3.155, 14.189], [5.756, 6.142, 18.338], [0.073, 10.437, 21.631], [7.848, 6.939, 21.442], [1.32, 1.566, 19.795], [4.788, 9.56, 15.346], [3.966, 5.465, 19.259], [1.182, 8.686, 21.907], [0.238, 5.048, 17.971], [2.984, 3.602, 19.22], [9.76, 8.695, 15.612], [2.556, 1.692, 23.386], [0.256, 1.611, 18.097], [10.25, 8.681, 23.441], [2.67, 7.156, 19.348], [4.992, 8.687, 23.444], [3.44, 3.489, 12.862], [9.684, 3.374, 18.729], [7.81, 1.687, 23.404], [5.607, 9.122, 17.172], [3.847, 3.436, 23.016], [3.918, 1.781, 19.536], [2.595, 6.934, 21.424], [1.773, 6.51, 17.513], [1.184, 5.185, 21.909], [2.601, 10.448, 21.426], [6.87, 3.232, 17.596], [5.328, 10.44, 21.634], [7.758, 3.45, 19.288], [6.389, 7.952, 18.746], [2.553, 5.188, 23.382], [9.104, 3.433, 23.026], [0.067, 6.934, 21.626], [1.706, 10.528, 14.307], [7.807, 8.688, 23.399], [6.438, 5.188, 21.925], [10.249, 5.184, 23.443], [4.261, 10.576, 17.699], [2.6, 3.435, 21.425], [6.621, 1.846, 19.755], [2.553, 8.689, 23.376], [10.136, 4.598, 16.068], [5.484, 1.837, 18.051], [8.149, 6.347, 14.263], [9.102, 6.933, 23.025], [6.718, 10.899, 17.084], [7.806, 5.186, 23.399], [7.856, 10.445, 21.443], [8.47, 6.964, 16.038], [10.254, 1.684, 23.446], [1.276, 8.644, 19.769], [6.442, 1.688, 21.928], [1.756, 10.783, 17.51], [5.326, 3.437, 21.635], [6.437, 8.688, 21.926], [9.338, 6.435, 17.899], [3.67, 1.611, 15.21], [5.633, 4.775, 14.469], [5.442, 10.545, 12.567], [4.195, 3.359, 17.554], [0.819, 8.809, 14.373], [2.372, 1.855, 13.63], [1.604, 3.375, 17.674], [9.219, 5.294, 12.292], [9.405, 10.657, 18.1], [4.194, 7.342, 17.199], [6.439, 2.429, 14.334], [9.106, 8.484, 19.488], [6.644, 8.187, 12.618], [2.82, 3.48, 16.004], [7.367, 8.664, 16.243], [5.37, 0.794, 14.384]]}, "run_times": ["melt and quench of 2 cells with the learned potential PET-MAD, 64 runs (160 atoms): 2,010 to 4,848 s each on 4 vCPUs (AMD EPYC, Intel Xeon).", "r²SCAN relaxation, 128 runs (160 atoms): 110 to 1,041 s each on 16 vCPUs (AMD EPYC, Intel Xeon).", "HSE06 single point, 4 runs (160 atoms): 398 to 559 s each on 16 vCPUs (AMD EPYC)."]}